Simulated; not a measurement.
{"formula": "SrCa2WN4", "space_group": "Pmn2_1", "property": "Raman spectrum", "method": {"name": "harmonic modes at Γ, from force constants, Born charges and Raman tensors by perturbation theory in r²SCAN, with Placzek's formula for a powder's areas at 532 nm and 300 K, off resonance", "program": "The DFT code, with our own scripts for the modes, their symmetries and their areas", "known_error": "In our tests on 40 insulators, half of 110 measured Raman lines were met within 1.4%, and nine in ten within 7%; the line of largest area was the one that is measured strongest in 8 of 10 crystals (whose spectra we took from memory), and no efficiency was set against a measured one."}, "notes": ["Strongest means of largest area. Widths aren't calculated, and a narrow line may stand taller.", "Only a few kinds of bond are examined in naming a mode's motion, so it may also stretch others.", "Polar modes are given at their transverse frequencies, with only the Raman area that is scattered within about 15 cm⁻¹ of those. Their longitudinal and oblique waves scatter at other frequencies, and are left out of the lines, the total and the shares.", "Stability away from Γ wasn't calculated.", "The values leave out spin–orbit coupling.", "The remaining notes are on the crystal's structure and ground state.", "The gap in r²SCAN is typically 20 to 30% too narrow, by our tests."], "caution": "Some of these results are doubtful; see the notes after them.", "values": {"lines_allowed_by_symmetry": 45, "strongest_line_cm-1": 435, "strongest_line_percent_of_area": 16, "strongest_line_efficiency_1e-9_per_cm_per_sr": 120, "total_efficiency_1e-9_per_cm_per_sr": 760, "lines": [{"frequency_cm-1": 78, "symmetry": "A2", "area_percent_of_strongest": 9, "kinetic_energy_and_motion": "Sr 44%, W 34%, N 16%"}, {"frequency_cm-1": 107, "symmetry": "A1", "area_percent_of_strongest": 10, "kinetic_energy_and_motion": "Sr 68%, W 15%"}, {"frequency_cm-1": 112, "symmetry": "B2", "area_percent_of_strongest": 1, "kinetic_energy_and_motion": "W 56%, Sr 33%; shifts WN₄ groups"}, {"frequency_cm-1": 120, "symmetry": "B2", "area_percent_of_strongest": "<1", "kinetic_energy_and_motion": "Sr 60%, W 24%"}, {"frequency_cm-1": 121, "symmetry": "A1", "area_percent_of_strongest": 1, "kinetic_energy_and_motion": "W 62%; shifts WN₄ groups"}, {"frequency_cm-1": 126, "symmetry": "A2", "area_percent_of_strongest": 1, "kinetic_energy_and_motion": "Ca 68%, N 26%"}, {"frequency_cm-1": 140, "symmetry": "B1", "area_percent_of_strongest": 2, "kinetic_energy_and_motion": "Sr 53%, Ca 25%"}, {"frequency_cm-1": 151, "symmetry": "A1", "area_percent_of_strongest": 28, "kinetic_energy_and_motion": "Sr 66%, W 22%"}, {"frequency_cm-1": 154, "symmetry": "A2", "area_percent_of_strongest": 20, "kinetic_energy_and_motion": "W 40%, Sr 39%"}, {"frequency_cm-1": 169, "symmetry": "B2", "area_percent_of_strongest": 1, "kinetic_energy_and_motion": "Sr 67%, W 17%"}, {"frequency_cm-1": 188, "symmetry": "A2", "area_percent_of_strongest": 3, "kinetic_energy_and_motion": "Ca 87%"}, {"frequency_cm-1": 191, "symmetry": "B1", "area_percent_of_strongest": "<1", "kinetic_energy_and_motion": "Ca 68%, Sr 21%"}, {"frequency_cm-1": 203, "symmetry": "A1", "area_percent_of_strongest": 15, "kinetic_energy_and_motion": "Ca 80%"}, {"frequency_cm-1": 206, "symmetry": "B1", "area_percent_of_strongest": 3, "kinetic_energy_and_motion": "Ca 56%, W 25%, N 17%"}, {"frequency_cm-1": 221, "symmetry": "B2", "area_percent_of_strongest": 3, "kinetic_energy_and_motion": "Ca 64%, N 24%"}, {"frequency_cm-1": 227, "symmetry": "B1", "area_percent_of_strongest": 8, "kinetic_energy_and_motion": "Ca 91%"}, {"frequency_cm-1": 239, "symmetry": "A2", "area_percent_of_strongest": 15, "kinetic_energy_and_motion": "Ca 90%"}, {"frequency_cm-1": 239, "symmetry": "B2", "area_percent_of_strongest": 3, "kinetic_energy_and_motion": "Ca 80%"}, {"frequency_cm-1": 250, "symmetry": "A1", "area_percent_of_strongest": 35, "kinetic_energy_and_motion": "Ca 51%, Sr 23%, N 20%"}, {"frequency_cm-1": 267, "symmetry": "A1", "area_percent_of_strongest": 6, "kinetic_energy_and_motion": "Ca 92%"}, {"frequency_cm-1": 282, "symmetry": "B2", "area_percent_of_strongest": 1, "kinetic_energy_and_motion": "Ca 50%, N 40%"}, {"frequency_cm-1": 294, "symmetry": "A2", "area_percent_of_strongest": 5, "kinetic_energy_and_motion": "N 86%; turns WN₄ groups"}, {"frequency_cm-1": 300, "symmetry": "B2", "area_percent_of_strongest": 2, "kinetic_energy_and_motion": "Ca 63%, N 34%"}, {"frequency_cm-1": 310, "symmetry": "A1", "area_percent_of_strongest": 13, "kinetic_energy_and_motion": "N 71%, Ca 27%; turns WN₄ groups"}, {"frequency_cm-1": 316, "symmetry": "B1", "area_percent_of_strongest": 3, "kinetic_energy_and_motion": "N 72%, Ca 21%; turns WN₄ groups"}, {"frequency_cm-1": 344, "symmetry": "A2", "area_percent_of_strongest": 2, "kinetic_energy_and_motion": "N 76%, Ca 22%; turns WN₄ groups"}, {"frequency_cm-1": 371, "symmetry": "B1", "area_percent_of_strongest": 13, "kinetic_energy_and_motion": "N 97%; turns WN₄ groups"}, {"frequency_cm-1": 379, "symmetry": "A1", "area_percent_of_strongest": 20, "kinetic_energy_and_motion": "N 86%; bends WN₄ groups"}, {"frequency_cm-1": 407, "symmetry": "B2", "area_percent_of_strongest": 3, "kinetic_energy_and_motion": "N 89%; bends WN₄ groups"}, {"frequency_cm-1": 415, "symmetry": "A1", "area_percent_of_strongest": 69, "kinetic_energy_and_motion": "N 95%; bends WN₄ groups"}, {"frequency_cm-1": 427, "symmetry": "B1", "area_percent_of_strongest": 22, "kinetic_energy_and_motion": "N 90%; bends WN₄ groups"}, {"frequency_cm-1": 435, "symmetry": "A2", "area_percent_of_strongest": 100, "kinetic_energy_and_motion": "N 94%; bends WN₄ groups"}, {"frequency_cm-1": 445, "symmetry": "B2", "area_percent_of_strongest": 14, "kinetic_energy_and_motion": "N 91%; bends WN₄ groups"}, {"frequency_cm-1": 455, "symmetry": "B2", "area_percent_of_strongest": 32, "kinetic_energy_and_motion": "N 95%; bends WN₄ groups"}, {"frequency_cm-1": 467, "symmetry": "A1", "area_percent_of_strongest": 7, "kinetic_energy_and_motion": "N 95%; bends WN₄ groups"}, {"frequency_cm-1": 519, "symmetry": "B1", "area_percent_of_strongest": 58, "kinetic_energy_and_motion": "N 92%; bends WN₄ groups"}, {"frequency_cm-1": 522, "symmetry": "A2", "area_percent_of_strongest": 15, "kinetic_energy_and_motion": "N 93%; bends WN₄ groups"}, {"frequency_cm-1": 676, "symmetry": "A1", "area_percent_of_strongest": 2, "kinetic_energy_and_motion": "N 91%; stretches W–N antisymmetrically"}, {"frequency_cm-1": 682, "symmetry": "B1", "area_percent_of_strongest": "<1", "kinetic_energy_and_motion": "N 90%; stretches W–N antisymmetrically"}, {"frequency_cm-1": 715, "symmetry": "B2", "area_percent_of_strongest": 2, "kinetic_energy_and_motion": "N 91%; stretches W–N antisymmetrically"}, {"frequency_cm-1": 718, "symmetry": "A1", "area_percent_of_strongest": 5, "kinetic_energy_and_motion": "N 92%; stretches W–N antisymmetrically"}, {"frequency_cm-1": 741, "symmetry": "A2", "area_percent_of_strongest": "<1", "kinetic_energy_and_motion": "N 91%; stretches W–N antisymmetrically"}, {"frequency_cm-1": 752, "symmetry": "B2", "area_percent_of_strongest": "<1", "kinetic_energy_and_motion": "N 93%; stretches W–N antisymmetrically"}, {"frequency_cm-1": 890, "symmetry": "A1", "area_percent_of_strongest": 75, "kinetic_energy_and_motion": "N 100%; stretches W–N symmetrically"}, {"frequency_cm-1": 893, "symmetry": "B2", "area_percent_of_strongest": 8, "kinetic_energy_and_motion": "N 99%; stretches W–N symmetrically"}], "optical_modes_by_where_symmetry_allows_them": {"Raman": "10A2", "Raman and infrared": "13A1 + 9B1 + 13B2"}, "mean_electronic_permittivity": 4.64}, "structure": {"cell": {"a": 7.8, "b": 6.479, "c": 5.544}, "sites": [["Sr", "2a", 0, 0.1552, 0], ["Ca", "4b", 0.245, 0.3265, 0.4922], ["W", "2a", 0, 0.8149, 0.4651], ["N", "2a", 0, 0.1023, 0.5287], ["N", "2a", 0, 0.7974, 0.1324], ["N", "4b", 0.2031, 0.6826, 0.5658]], "relaxed_in": "r²SCAN", "starting_structure": "a calculated one from the Alexandria database"}, "ground_state": {"method": "r²SCAN", "program": "dft", "energy_above_hull_meV_per_atom": 18, "magnetic_order": "none"}, "notes_on_the_results": {"notes": ["The line at 890 cm⁻¹ is 75% as strong as the strongest, so the calculation's error could make them change places.", "In the vibration at 435 cm⁻¹, with the largest move of an atom taken as 0.1 Å, the first-order changes of length include −0.09 to +0.09 Å for Ca–N (2.28 to 2.41 Å long, and changing most at 2.41) and −0.03 to +0.03 Å for Sr–N (2.43 to 2.64 Å long, and changing most at 2.57).", "For the three strongest lines, the sites with at least 15% of the kinetic energy are: N1 (55%) and N3 (38%) in the A2 line at 435 cm⁻¹; N3 (47%), N2 (34%) and N1 (19%) in the A1 line at 890 cm⁻¹; N3 (60%) and N2 (24%) in the A1 line at 415 cm⁻¹. An element's sites are numbered in the structure's order.", "The remaining notes are on the crystal's structure and ground state.", "The crystal lies 18 meV per atom above another structure of this formula, a measured one (COD 7222546) in space group Pbca."]}, "run_times": {"this_property": ["r²SCAN DFPT Γ-point phonons, permittivity and Born charges with their ground state (16 atoms, 36 k-points, further k-points of its own for the field's response): 30 s on 16 vCPUs (AMD EPYC).", "r²SCAN DFPT Raman tensors and χ⁽²⁾ with their ground state (16 atoms, 18 k-points, 48-point k-mesh for the density and further k-points of its own for the field's response): 2.0 min on 16 vCPUs (Intel Xeon).", "Together these used 39 vCPU-minutes."]}}